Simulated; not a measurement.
{"formula": "SnO", "space_group": "P4/nmm", "property": "point defect", "of": {"defect": "Nd on Sn's site"}, "method": {"name": "HSE06 supercell at one k-point, with the atoms relaxed from where r²SCAN+rVV10 left them after a search in PBEsol, and corrected for its size, with r²SCAN+rVV10's changes of energy in a larger supercell of 100 atoms, with the 4f electrons of Nd held in the core, as many as Nd³⁺ has", "program": "VASP 6.6.1, with our DFT code for the band gap and the permittivities, our DFT code for the step to the valence-band top and the gap's change on relaxing, and pydefect 0.10.1 for the correction", "known_error": "This sort of defect wasn't checked systematically, but donors' levels deeper than 0.1 eV were 0.3 eV from measured ones on average, and anion vacancies' 0.5 eV; any level at which the 4f shell of Nd gains or loses an electron is missing, and so is any charge that needs one; those tests had no larger supercell, no relaxation in the hybrid and no host whose gap r²SCAN closes. Any check of this hybrid's levels against measurement, here or in the notes, used r²SCAN's step from the supercell's highest filled level to the valence-band top. None was repeated with the hybrid's own step, which is used here. That step is calculated in our DFT code, and is taken to be the same in VASP."}, "notes": ["Charges from +1 to −1 were calculated, in a supercell of 48 atoms whose images lie 9.7 Å apart. There, at one mean-value k-point, away from Γ, VASP relaxed six defect structures with PBEsol, and then, with r²SCAN+rVV10, the best at each charge that the defect held. A relaxation stops, often at its first step in the second functional, once it is predicted to gain under 4 meV more in the first or 8 meV in the second, and that gain is counted. One that runs out of steps may have up to 50 meV left. The size correction (after Kumagai and Oba) uses a static permittivity of 12 to 22 by axis, from our DFT code's perturbation theory with r²SCAN. That functional gives this crystal next to no gap, so the permittivity is a rough one, from a coarse k-mesh that avoids the points of high symmetry.", "A shallow level's depth isn't the hybrid's own, since the model takes its mass and permittivity from the study in r²SCAN.", "The values leave out spin–orbit coupling."], "caution": "Some of these results are doubtful; see the notes after them.", "structure": {"origin_choice": 2, "cell": {"a": 3.794, "c": 4.767}, "sites": [["Sn", "2c", 0.25, 0.25, 0.2403], ["O", "2a", 0.75, 0.25, 0]], "relaxed_in": "r²SCAN+rVV10", "starting_structure": "a measured one from the Crystallography Open Database"}, "values": {"host_band_gap_eV": 0.34, "stable_charges": [1, 0], "further_charges_may_be_stable": true, "transition_levels": [{"charges": "+1/0", "above_valence_band_eV": 0.33, "below_conduction_band_eV": 0.01, "kind": "shallow donor"}]}, "ground_state": {"method": "r²SCAN+rVV10", "program": "our DFT code", "energy_above_hull_meV_per_atom": 39, "magnetic_order": "none"}, "notes_on_the_results": {"notes": ["VASP then relaxed the perfect cell and two of the defect's structures in HSE06, on the same lattice but without dispersion forces. The perfect cell's atoms moved by up to 0.01 Å, which gained 0.02 eV, and the defect's structures were given the same moves beforehand. The valence-band top is the perfect cell's highest level, moved by HSE06's own step from its k-point to the true top. The gap of 0.34 eV is HSE06's by our DFT code on r²SCAN's structure, plus the 0.07 eV by which relaxing widened it in the crystal's own cell. The step from the perfect cell's highest filled level to the valence-band top is 0.27 eV, by two HSE06 runs in our DFT code: the relaxed perfect supercell at its one k-point, and the crystal's own cell on a k-mesh, with its atoms given that part of the supercell's moves which keeps the crystal's symmetry. Having only one k-point shifts that level, usually downwards through the exact exchange, and counting the step from it cancels that error.", "With r²SCAN+rVV10, VASP also relaxed the states that are stable or nearly so in a larger supercell, of 100 atoms whose images lie 12.3 Å apart, and corrected them likewise. That changed their energies by +0.11 eV at +1. HSE06 wasn't run in that cell, and its energies at those charges are given the same changes.", "As the Fermi level rises through the gap, the defect's charge goes from +1 to 0. (+1/0) is shallow: no deeper state of its electron was found, and a hydrogen-like model with a calculated band mass of 0.28 free-electron masses binds it by roughly 0.011 eV. No negative state was found to be stable in the gap.", "At a charge of +1, it has 4 O at 2.28 Å, where Sn had 4 O at 2.21 Å.", "The defect's own relaxation in HSE06 gained 0.04 eV at +1 and 0.01 eV at 0.", "The 4f electrons of Nd are held in the core, so any band edge, level or trapping that they would bring is left out. At a charge of −1 each of the search's usual starting structures that settled in PBEsol left the extra electrons in its conduction band, which lies too low, or just below it, in an orbital that reaches far from the defect. In the perfect supercell, the best of nine other k-points puts the lowest empty level 0.36 eV higher than the usual one does. So two distorted starting structures were relaxed again at that k-point, whose total energies can't be set against the usual one's. None gave a settled structure with those electrons localised below the usual k-point's conduction band. A DX centre isn't ruled out.", "With so narrow a gap in r²SCAN the bands are far from parabolic, so the band mass is rough, and so is a shallow level's depth. Only the nearest neighbours are listed, so longer bonds may be left out.", "The remaining notes are on the crystal's structure and ground state.", "Only estimates put some other structures of this formula higher, so one may still be lower. They rest partly on a stored DFT result in our DFT code's r²SCAN+rVV10, and partly on structures that a learned potential relaxed, and DFT didn't.", "The ground state's bands, in r²SCAN+rVV10, touch or overlap only slightly, and that functional can close a real gap."]}, "run_times": {"this_property": ["Our DFT code, r²SCAN single point, 2 runs (4 atoms): 3 s (150 k-points) and 3 s (588 k-points) on 4 vCPUs (AMD EPYC).", "Our DFT code, r²SCAN single point with band energies, 3 runs (4 atoms): from 3 s (320 k-points, bands at 12 k-points) to 4 s (320 k-points, bands at 175 k-points) on 4 vCPUs (AMD EPYC), summing to 10 s.", "Our DFT code, r²SCAN single point with band energies (4 atoms, 320 k-points, bands at 899 k-points): 4 s on 16 vCPUs (AMD EPYC).", "Our DFT code, HSE06 single point with band energies (4 atoms, 216 k-points, bands at 1 k-point): 10 s on 16 vCPUs (AMD EPYC).", "Our DFT code, r²SCAN DFPT permittivity and Born charges with their ground state (4 atoms, 108 k-points): 29 s on 4 vCPUs (AMD EPYC).", "Our DFT code, r²SCAN DFPT Γ-point phonons with their ground state (4 atoms, 108 k-points): 23 s on 4 vCPUs (AMD EPYC).", "pydefect, finite-size charge corrections, 7 runs: 2 to 3 s each on 4 vCPUs (AMD EPYC), summing to 15 s.", "Our DFT code, HSE06 single point of the perfect supercell for the step to the valence-band top (48 atoms, 1 k-point): 22 s on 16 vCPUs (Intel Xeon).", "Our DFT code, HSE06 single point with band edges, on the relaxed atoms, for the step to the valence-band top (4 atoms, 294 k-points): 13 s on 16 vCPUs (Intel Xeon).", "Our DFT code, HSE06 single point with band edges for the step to the valence-band top (4 atoms, 294 k-points): 7 s on 16 vCPUs (Intel Xeon).", "Its runs, timed or not, include those on the perfect crystal, and the semilocal search for the defect's structures."]}}